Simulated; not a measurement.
{"formula": "CsPbRhF6", "space_group": "Imma", "property": "relaxed structure and formation energy", "method": {"name": "r²SCAN", "program": "dft", "known_error": "On oxides and halides in our tests, it missed measured formation enthalpies by 0.07 eV per atom and volumes by 1% on average. Its competing phases and elements may have used any of our builds. Put on one zero, their energies agreed within 0.13 meV per atom in nine of ten, but about one magnetic run in fifty ended in another state."}, "notes": ["A learned potential took the relaxation's first steps, and DFT finished it. No distortion of lower symmetry was looked for, except any that an order of spins or orbitals brings, so the crystal may be unstable against one.", "The values with spin–orbit coupling rest on a further run, with no atom moved. All the others leave it out. In our tests on four compounds of Pb, formation energies lay 0.12 eV per atom below measured enthalpies on average without the coupling, and 0.03 below with it.", "The hull is built from a list of measured and predicted phases of these elements, in the same method. Most of those were relaxed by a learned potential and then loosely by DFT, which in a few left the potential's cell as it was.", "In our tests the cohesive energies of 22 transition metals missed by 0.4 eV per atom on average, and a compound carries its elements' errors in proportion.", "Without spin–orbit coupling, which lowers free atoms of Tl, Pb, Bi and Po, the cohesive energy is too high.", "A label such as F1 counts that element's sites, in the structure's order.", "The formation energy is relative to bcc Cs, fcc Pb, fcc Rh and F₂ molecules.", "Our list of phases has no other structure of this formula, so none was compared.", "In our tests on compounds of Rh, Ir, Pd, Pt or Au with oxygen or a halogen, the gap in r²SCAN was typically 30 to 50% narrower than HSE06's, which may itself be too wide."], "caution": "Some of these results are doubtful; see the notes after them.", "structure": {"cell": {"a": 7.476, "b": 8.265, "c": 10.587}, "sites": [["Cs", "4e", 0, 0.25, 0.5996], ["Pb", "4a", 0, 0, 0], ["Rh", "4c", 0.25, 0.25, 0.25], ["F", "4e", 0, 0.25, 0.1856], ["F", "4e", 0, 0.25, 0.8853], ["F", "16j", 0.2829, 0.0802, 0.1205]], "relaxed_in": "r²SCAN", "before_relaxation": {"source": "a calculated one from the Alexandria database", "space_group": "Imma", "cell": {"a": 7.915, "b": 8.391, "c": 11.093}, "sites": [["Cs", "4e", 0, 0.25, 0.6043], ["Pb", "4a", 0, 0, 0], ["Rh", "4c", 0.25, 0.25, 0.25], ["F", "4e", 0, 0.25, 0.2883], ["F", "4e", 0, 0.25, 0.8879], ["F", "16j", 0.2437, 0.0794, 0.1227]]}}, "values": {"formation_energy_eV_per_atom": -2.372, "energy_above_hull_meV_per_atom": 19, "cohesive_energy_eV_per_atom": 3.95, "band_gap_eV": 1.33, "gap_is_direct": true, "least_direct_gap_eV": 1.33, "density_g_per_cm3": 5.66, "volume_Å3_per_atom": 18.17, "magnetic_order": "none", "formation_energy_with_spin_orbit_eV_per_atom": -2.333, "band_gap_with_spin_orbit_eV": 1.31, "least_direct_gap_with_spin_orbit_eV": 1.31, "dimensions_of_bonding": 3, "is_polar": false, "nearest_neighbours_Å": {"Rh–F": 1.98, "Pb–F": 2.4, "Cs–F": 3.02}, "neighbours": {"Cs": "11 F (9 at 3.02 to 3.18 and 2 at 3.74 Å) [1 more F at 4.38 Å]", "Pb": "8 F (2 at 2.40, 4 at 2.56 and 2 at 2.85 Å)", "Rh": "6 F (4 at 1.98 and 2 at 1.99 Å) [RhF₆ octahedron, angles 83 to 97°]", "F1": "2 Rh at 1.99 Å (140° apart) and 2 Pb at 2.85 Å", "F2": "2 Pb at 2.40 Å (119° apart) and 3 Cs (1 at 3.02 and 2 at 3.74 Å)", "F3": "1 Rh at 1.98 Å, 1 Pb at 2.56 Å (Rh–F–Pb 115°) and 2 Cs at 3.17 and 3.18 Å"}, "shortest_distances_of_other_pairs_Å": {"Rh–Rh": 3.74, "Pb–Rh": 3.84}, "lowest_mixture_of_other_formulas": [{"formula": "Pb2RhF7", "space_group": "P2_1/c", "share_of_atoms": 0.556, "formation_energy_eV_per_atom": -2.298, "structure_is_from": "the Materials Project"}, {"formula": "Cs2RhF5", "space_group": "Pnma", "share_of_atoms": 0.444, "formation_energy_eV_per_atom": -2.508, "structure_is_by_analogy": true}], "energy_above_that_mixture_meV_per_atom": 19}, "notes_on_the_results": {"notes": ["The crystal's relaxation moved far from the starting structure.", "Through its 8 F, Pb shares edges with 2 Pb and 4 Rh. Through its 6 F, Rh shares edges with 4 Pb, and corners with 2 Rh (Rh–F–Rh 140°). That count leaves out Cs.", "No moments survive from a start with parallel spins.", "The band gap is direct, at Γ."]}, "run_times": {"relaxation_and_ground_state": ["The learned potential PET-MAD, first guess at the structure, which DFT may not use (18 atoms): 11 s on 4 vCPUs (Intel Xeon).", "r²SCAN single point, 3 runs (18 atoms): from 16 s (3×3×3 k-mesh) to 28 s (3×3×3 k-mesh, spin-polarised) on 4 vCPUs (Intel Xeon), summing to 66 s.", "r²SCAN relaxation (18 atoms, 3×3×3 k-mesh, 11 steps): 40 s on 4 vCPUs (Intel Xeon).", "r²SCAN single point with band energies (18 atoms, 3×3×3 k-mesh, bands at 54 k-points): 5 s on 16 vCPUs (AMD EPYC).", "r²SCAN single point with band energies (18 atoms, 3×3×3 k-mesh, bands at 10 k-points): 12 s on 4 vCPUs (Intel Xeon).", "r²SCAN+SOC single point with band energies (18 atoms, 3×3×3 k-mesh, bands at 9 k-points): 14 s on 16 vCPUs (Intel Xeon).", "Together these used 14 vCPU-minutes."]}}